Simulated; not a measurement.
{"formula": "Ag5Al3", "space_group": "P1", "property": "plasma frequency and Fermi velocity", "method": {"name": "r²SCAN", "program": "Our DFT code and BoltzTraP2 26.3.1", "known_error": "In our tests on 28 metals, its plasma frequencies missed the measured ones by 13% in the median and were mostly too high, most of all in the magnets Fe and FeSn, at 1.7 and 2.6 times the measured."}, "notes": ["BoltzTraP2 interpolated the bands from 13092 irreducible k-points. The sums over the Fermi surface are at 300 K, without spin–orbit coupling. The plasma frequency is Drude's, unscreened. All electrons are taken to have one mean free path λ, which isn't calculated. Correlations that make electrons heavier are left out."], "values": {"plasma_frequency_eV": 6.52, "rms_fermi_velocity_1e5_m_per_s": 10.8, "resistivity_times_mean_free_path_1e-16_ohm_m2": 13.1, "lowest_plasma_frequency_eV": 6.16, "highest_plasma_frequency_eV": 6.84, "resistivity_times_mean_free_path_along_best_axis_1e-16_ohm_m2": 12.4, "resistivity_times_mean_free_path_along_worst_axis_1e-16_ohm_m2": 14.0}, "structure": {"cell": {"a": 4.85, "b": 4.994, "c": 5.789, "alpha": 107.13, "beta": 89.78, "gamma": 101.09}, "sites": [["Ag", "1a", 0, 0, 0], ["Ag", "1a", 0.0044, 0.9908, 0.4866], ["Ag", "1a", 0.4857, 0.9598, 0.7366], ["Ag", "1a", 0.7211, 0.4849, 0.1147], ["Ag", "1a", 0.7368, 0.4692, 0.6102], ["Al", "1a", 0.2293, 0.4831, 0.8656], ["Al", "1a", 0.2349, 0.4898, 0.367], ["Al", "1a", 0.4962, 0.9822, 0.2385]], "relaxed_in": "r²SCAN", "starting_structure": "a calculated one from the Alexandria database"}, "ground_state": {"method": "r²SCAN", "program": "our DFT code", "energy_above_hull_meV_per_atom": 25, "magnetic_order": "none"}, "repeats": [{"of": "a sum over the Fermi surface", "report": ["Fermi surface at 300 K, on the structure that our DFT code relaxed, by BoltzTraP2 on VASP's bands in r²SCAN without spin–orbit coupling.", "The plasma frequency is 6.78 eV at 18° from [110], 6.45 at 4° from c and 6.11 at 10° from [1−10], with a root mean square of 6.45. The root-mean-square velocity is 10.7 × 10⁵ m/s. On its own k-mesh and at 300 K, this sum has 0.23 states per eV and atom at the Fermi level.", "With one mean free path for all electrons, the resistivity times that path is 12.5 × 10⁻¹⁶ Ω m² at 19° from [110], 13.4 at 9° from c and 14.1 at 5° from [1−10], with a harmonic mean of 13.3.", "Each run chooses its own uniform k-mesh, which here has 12,376 points, so part of any difference from another run may be the mesh's."], "run_times": {"this_calculation": ["BoltzTraP2, band interpolation and Boltzmann transport, 3 runs (8 atoms, 5 bands): from 11 s (316 irreducible k-points) to 31 s (2,290 irreducible k-points) on 4 vCPUs (AMD EPYC), summing to 55 s.", "BoltzTraP2, band interpolation and Boltzmann transport (8 atoms, 5 bands, 6,190 irreducible k-points): 3.6 min on 32 vCPUs (AMD EPYC)."]}}], "notes_on_the_results": {"notes": ["The plasma frequency is 6.84 eV at 16° from [110], 6.54 at 4° from c and 6.16 at 9° from [1−10], with a root mean square of 6.52. On their own k-mesh, these sums have 0.23 states per eV and atom at the Fermi level.", "The resistivity times λ is 12.4 × 10⁻¹⁶ Ω m² at 18° from [110], 13.1 at 8° from c and 14.0 at 5° from [1−10], with a harmonic mean of 13.1."]}, "run_times": {"this_property": ["Our DFT code, r²SCAN single point with band energies, 24 runs (8 atoms, 336 k-points): from 17 s (bands at 320 k-points) to 49 s (bands at 1,145 k-points) on 16 vCPUs, summing to 10 min.", "BoltzTraP2, band interpolation and Boltzmann transport, 3 runs (8 atoms, 5 bands): from 10 s (316 irreducible k-points) to 29 s (2,290 irreducible k-points) on 4 vCPUs (AMD EPYC), summing to 52 s.", "BoltzTraP2, band interpolation and Boltzmann transport, 2 runs (8 atoms, 5 bands): 87 s (6,190 irreducible k-points) and 7.8 min (13,092 irreducible k-points) on 32 vCPUs.", "Together these used 7.7 vCPU-hours."]}}